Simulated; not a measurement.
{"formula": "ZrNiGeAs", "space_group": "P4/nmm", "property": "relaxed structure and formation energy", "method": {"name": "r²SCAN", "program": "dft", "known_error": "On magnetic metals in our tests, it missed measured formation enthalpies by 0.08 eV per atom and volumes by 2% on average. Its competing phases and elements may have used any of our builds. Put on one zero, their energies agreed within 0.13 meV per atom in nine of ten, but about one magnetic run in fifty ended in another state."}, "notes": ["A learned potential took the relaxation's first steps, and DFT finished it. No distortion of lower symmetry was looked for, except any that an order of spins or orbitals brings, so the crystal may be unstable against one.", "The hull is built from a list of measured and predicted phases of these elements, in the same method. Most of those were relaxed by a learned potential and then loosely by DFT, which in a few left the potential's cell as it was.", "In our tests the cohesive energies of 22 transition metals missed by 0.4 eV per atom on average, and a compound carries its elements' errors in proportion.", "The states at the Fermi level are averaged over about 0.1 eV.", "Our list of phases has no other structure of this formula, so none was compared."], "caution": "Some of these results are doubtful; see the notes after them.", "values": {"formation_energy_eV_per_atom": -0.739, "energy_above_hull_meV_per_atom": 59, "cohesive_energy_eV_per_atom": 5.01, "band_gap_eV": 0.0, "states_at_fermi_level_per_eV_per_atom": 0.71, "unenhanced_sommerfeld_coefficient_mJ_per_K2_per_mol_of_atoms": 1.68, "density_g_per_cm3": 7.68, "volume_Å3_per_atom": 16.08, "magnetic_order": "ferromagnetic", "kind_of_order_is_decided_in_this_method": false, "net_moment_μB_per_formula_unit": 0.35, "dimensions_of_bonding": 3, "is_polar": false, "nearest_neighbours_Å": {"Ni–As": 2.38, "Ge–Ge": 2.63, "Zr–As": 2.79}, "neighbours": {"Zr": "4 As at 2.79 Å, 4 Ge at 2.89 Å, 4 Ni at 3.07 Å and 4 Zr at 3.72 Å", "Ni": "4 As at 2.38 Å, 4 Ni at 2.63 Å and 4 Zr at 3.07 Å [NiAs₄ tetrahedron, angles 102 to 113°]", "Ge": "4 Ge at 2.63 Å and 4 Zr at 2.89 Å", "As": "4 Ni at 2.38 Å and 4 Zr at 2.79 Å"}, "lowest_mixture_of_other_formulas": [{"formula": "ZrAs", "space_group": "P6_3/mmc", "share_of_atoms": 0.5, "formation_energy_eV_per_atom": -1.332, "structure_is_from": "the Materials Project"}, {"formula": "NiGe", "space_group": "Pnma", "share_of_atoms": 0.5, "formation_energy_eV_per_atom": -0.263, "structure_is_from": "the Materials Project"}], "energy_above_that_mixture_meV_per_atom": 59}, "structure": {"origin_choice": 2, "cell": {"a": 3.718, "c": 9.304}, "sites": [["Zr", "2c", 0.25, 0.25, 0.2624], ["Ni", "2a", 0.75, 0.25, 0], ["Ge", "2b", 0.75, 0.25, 0.5], ["As", "2c", 0.25, 0.25, 0.8395]], "relaxed_in": "r²SCAN", "before_relaxation": {"source": "a calculated one from the Alexandria database", "space_group": "P4/nmm", "origin_choice": 2, "cell": {"a": 3.758, "c": 9.283}, "sites": [["Zr", "2c", 0.25, 0.25, 0.261], ["Ni", "2a", 0.75, 0.25, 0], ["Ge", "2b", 0.75, 0.25, 0.5], ["As", "2c", 0.25, 0.25, 0.8381]]}}, "notes_on_the_results": {"notes": ["Through its 4 As, Zr shares edges with 4 Zr and 4 Ni, and corners with 4 Zr (Zr–As–Zr 140°) and 8 Ni. Through its 4 As, Ni shares edges with 4 Zr and 4 Ni, and corners with 8 Zr and 4 Ni (Ni–As–Ni 102°). That count leaves out Ge.", "The formation energy is relative to ω-Zr (lower in r²SCAN than its usual form), ferromagnetic fcc Ni, diamond Ge and black As (not its usual form).", "The magnetic order is undecided, since the lowest states are too close to rank with confidence. DFT often gives a metal weak moments that the real one lacks, so this one's may not be real."]}, "run_times": {"relaxation_and_ground_state": ["The learned potential PET-OMat, first guess at the structure, which DFT may not use (8 atoms): 8 s on 4 vCPUs (AMD EPYC).", "r²SCAN single point, 14 runs: from 8 s (8 atoms, 256 k-points, light settings) to 36 s (8 atoms, 256 k-points, spin-polarised, light settings) on 4 vCPUs (AMD EPYC), summing to 4.4 min.", "r²SCAN single point, 6 runs (spin-polarised): from 12 s (16 atoms, 128 k-points, light settings) to 27 s (32 atoms, 64 k-points, light settings) on 16 vCPUs (AMD EPYC), summing to 1.9 min.", "r²SCAN relaxation (8 atoms, 294 k-points, 5 steps): 17 s on 4 vCPUs (AMD EPYC).", "r²SCAN relaxation, 5 runs: from 10 s (8 atoms, 294 k-points, spin-polarised, 6 steps) to 56 s (16 atoms, 392 k-points, spin-polarised, 4 steps) on 16 vCPUs (AMD EPYC), summing to 1.9 min.", "r²SCAN single point, 2 runs (spin-polarised, light settings): 3.0 min (8 atoms, 256 k-points) and 3.9 min (16 atoms, 128 k-points) on 4 vCPUs (AMD EPYC).", "r²SCAN single point, 4 runs (16 atoms, 128 k-points, spin-polarised, light settings): 18 to 32 s each on 16 vCPUs (AMD EPYC), summing to 1.8 min.", "r²SCAN single point with band energies (8 atoms, 784 k-points, bands at 178 k-points, spin-polarised): 16 s on 16 vCPUs (AMD EPYC).", "Together these used 2.3 vCPU-hours."]}}